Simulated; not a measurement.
{"formula": "NdCrOSe2", "space_group": "C2/m", "property": "band gap", "method": {"name": "HSE06, without phonons or spin–orbit coupling", "program": "our DFT code", "known_error": "In our tests on 44 magnetic insulators of 3d metals, HSE06 missed the measured gap, mostly an edge of absorption, by 0.7 eV on average, and was usually too wide."}, "notes": ["Whether the gap is direct is judged in the zone of the magnetic cell, which is twice as large as the crystal's primitive cell and folds its bands.", "Real 4f levels can lie within the gap, and absorb light below it.", "HSE06 can hold up moments and open a false gap in a compound that is really a metal, as many with one d electron or a mixed valence are.", "The remaining notes are on the crystal's structure and ground state.", "Nd is calculated as trivalent, with its 4f electrons held in the core, so their moment and levels are left out. Its PAW file is pslibrary's, regenerated with an added f projector that was set by agreement with VASP.", "r²SCAN can give a metal moments that are too large, or that the real one lacks, and can choose the wrong order."], "caution": "The crystal's structure or ground state is in some doubt; see the notes after the results.", "values": {"band_gap_eV": 0.25, "gap_type": "indirect", "least_direct_gap_eV": 1.07}, "structure": {"cell": {"a": 11.726, "b": 3.841, "c": 8.253, "beta": 90.38}, "sites": [["Nd", "4i", 0.2291, 0, 0.3052], ["Cr", "2a", 0, 0, 0], ["Cr", "2d", 0, 0.5, 0.5], ["O", "4i", 0.3354, 0, 0.5574], ["Se", "4i", 0.0469, 0, 0.699], ["Se", "4i", 0.3597, 0, 0.9707]], "relaxed_in": "r²SCAN", "starting_structure": "a calculated one from the Open Quantum Materials Database"}, "ground_state": {"method": "r²SCAN", "program": "our DFT code", "energy_above_hull_meV_per_atom": 0, "band_gap_eV": 0.0, "magnetic_order_without_4f_moments": "antiferromagnetic", "kind_of_order_is_decided_in_this_method": false}, "notes_on_the_results": {"notes": ["The remaining notes are on the crystal's structure and ground state.", "The magnetic order is undecided, since the lowest states are too close to rank with confidence.", "The ground state's bands, in r²SCAN, touch or overlap only slightly, and that functional can close a real gap."]}, "run_times": {"this_property": ["Our DFT code, HSE06 single point with band energies, 2 runs (20 atoms, 48 k-points, bands at 2 k-points, spin-polarised): 8.3 to 8.6 min each on 32 vCPUs (AMD EPYC).", "Our DFT code, PBEsol+U single point, 6 runs (20 atoms, 6 k-points, spin-polarised): 10 to 13 s each on 4 vCPUs (AMD EPYC), summing to 71 s.", "Our DFT code, PBEsol+U search for the lowest filling of the orbitals (20 atoms, 6 k-points, spin-polarised, light settings): 11 s on 4 vCPUs (AMD EPYC).", "Together these used 9.1 vCPU-hours."]}}